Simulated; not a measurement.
{"formula": "RbSn3Cl7", "space_group": "C2/m", "property": "spin–orbit splittings at the band edges", "method": {"name": "r²SCAN with spin–orbit coupling", "program": "dft", "known_error": "In our tests on 11 semiconductors with no atom heavier than tellurium, r²SCAN's split-off energies were typically 5% under the measured ones (in Carrier and Wei, arXiv:cond-mat/0403409), while its gaps are usually too narrow, and its spin splittings have had only one test against measurement (Sakano et al., arXiv:1205.3005)."}, "notes": ["The bands, and so the gap, were made self-consistent with spin–orbit coupling, with no atom moved.", "The crystal has an inversion, which with time reversal keeps every level twofold, so no band's spins are split.", "Coordinates of k are in the reciprocal axes of the conventional cell.", "The remaining notes are on the crystal's structure and ground state.", "The gap of a halide in r²SCAN+rVV10 is typically 25 to 35% too narrow, by our tests."], "structure": {"cell": {"a": 8.908, "b": 10.406, "c": 6.981, "beta": 106.25}, "sites": [["Rb", "2a", 0, 0, 0], ["Sn", "2b", 0, 0.5, 0], ["Sn", "4h", 0, 0.2703, 0.5], ["Cl", "2c", 0, 0, 0.5], ["Cl", "4i", 0.3464, 0, 0.2988], ["Cl", "8j", 0.18, 0.2955, 0.2201]], "relaxed_in": "r²SCAN+rVV10", "starting_structure": "a calculated one from the Alexandria database"}, "values": {"r²SCAN_gap_without_the_coupling_eV": 2.61, "r²SCAN_gap_with_the_coupling_eV": 2.56, "valence_top_at": "near k = (0, 0.88, 0)", "conduction_bottom_at": "near k = (0, 0.42, 0.5)", "valence_spin_splitting_meV": 0, "valence_spin_splitting_coefficient_α_eV_Å": 0, "conduction_spin_splitting_meV": 0, "conduction_spin_splitting_coefficient_α_eV_Å": 0}, "ground_state": {"method": "r²SCAN+rVV10", "program": "dft", "energy_above_hull_meV_per_atom": 79, "magnetic_order": "none"}, "notes_on_the_results": {"notes": ["Without the coupling, neither edge is a threefold level that lies clear of the other bands, so no split-off energy is given."]}, "run_times": {"this_property": ["r²SCAN single point, 2 runs (11 atoms): 8 s (36 k-points) and 20 s (144 k-points) on 4 vCPUs (Intel Xeon).", "r²SCAN single point with band energies (11 atoms, 36 k-points, bands at 73 k-points): 11 s on 16 vCPUs (Intel Xeon).", "r²SCAN single point with band energies, 2 runs (11 atoms, 36 k-points): 12 s (bands at 30 k-points) and 14 s (bands at 45 k-points) on 4 vCPUs (Intel Xeon).", "r²SCAN+SOC single point with band energies (11 atoms, 36 k-points, with a search for the band edges over many further k-points): 11 s on 16 vCPUs (Intel Xeon).", "Together these used 9.5 vCPU-minutes."]}}